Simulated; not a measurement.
{"formula": "Sr2CuAu6Al", "space_group": "C2/m", "property": "Mössbauer parameters", "of": {"nucleus": "197Au"}, "method": {"name": "r²SCAN", "program": "dft", "known_error": "Those of linear gold(I) were 11 to 38% too small, and those of square-planar gold(III) up to 1.9 mm/s off, most of all where the measured one is near zero."}, "notes": ["Spin–orbit coupling is left out, which can move the gradients at and beside Au. In our tests it moved some heavy elements' by next to nothing, and Bi's in Bi₂Se₃ by over half.", "The line was fitted to shifts from −1.47 to +2.45 mm/s, so one outside that range may be further off."], "values": {"sites": {"Au1": {"isomer_shift_mm_per_s": null, "quadrupole_splitting_mm_per_s": -2.7, "Vzz_1e21_V_per_m2": -25.2, "asymmetry": 0.22, "Vzz_axis": "at 24° to its shortest bond (to Al)"}, "Au2": {"isomer_shift_mm_per_s": null, "quadrupole_splitting_mm_per_s": -2.6, "Vzz_1e21_V_per_m2": -24.5, "asymmetry": 0.04, "Vzz_axis": "at 32° to its shortest bond (to Al)"}}}, "structure": {"cell": {"a": 12.557, "b": 5.667, "c": 8.558, "beta": 131.62}, "sites": [["Sr", "4i", 0.2594, 0, 0.8098], ["Cu", "2a", 0, 0, 0], ["Au", "4i", 0.248, 0, 0.3682], ["Au", "8j", 0.0121, 0.2461, 0.2667], ["Al", "2d", 0, 0.5, 0.5]], "relaxed_in": "r²SCAN", "starting_structure": "a calculated one from the Alexandria database"}, "ground_state": {"method": "r²SCAN", "program": "dft", "energy_above_hull_meV_per_atom": 73, "magnetic_order": "none"}, "notes_on_the_results": {"notes": ["The parameters are for atoms at rest. Velocities are for the γ ray of 77.3 keV. The splitting has the sign of eQVzz, for the ground level's tabulated quadrupole moment Q of +547 mb (Stone, IAEA, INDC(NDS)-0833, 2021). A site's number counts its element's sites in the structure's order.", "At Au1 the isomer shift comes out as +4.70 mm/s.", "At Au2 the isomer shift comes out as +3.98 mm/s.", "By Löwdin's projections in the DFT code, Au1's d orbitals hold 9.72 electrons, and dxy + dx²−y² − (dxz + dyz)/2 − dz² is +0.06, with z along the axis of Vzz; Au2's d orbitals hold 9.70 electrons, and dxy + dx²−y² − (dxz + dyz)/2 − dz² is +0.06, with z along the axis of Vzz. These counts move charge from anions to cations, so they compare only between sites with like neighbours, and to about 0.03 electron. A positive imbalance makes Vzz more positive, but uneven p orbitals, which aren't counted, often outweigh it.", "The isomer shift is against a source in Pt, from the density at the nucleus by a straight line that is fitted to the measured shifts of 12 sites. It misses those by nearly a fifth of their range, so the shift isn't given as a value."]}, "run_times": {"this_property": ["r²SCAN single point with electric field gradients (10 atoms, 2,025 k-points): 59 s on 16 vCPUs (Intel Xeon).", "r²SCAN single point with electric field gradients on a coarser k-mesh as a check (10 atoms, 864 k-points): 3.8 min on 4 vCPUs (Intel Xeon).", "r²SCAN single point (10 atoms, 384 k-points): 19 s on 16 vCPUs (AMD EPYC).", "Together these used 36 vCPU-minutes."]}}